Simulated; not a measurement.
{"material": "amorphous Si₇₄Mg₂₀P₆ oxide", "nominal_atomic_percent": {"Mg": 7.07, "O": 64.66, "P": 2.12, "Si": 26.15}, "how_its_cells_were_made": "The learned potential PET-MAD-S 1.6 cooled 6 melts of about 99 atoms (starting temperature 3800 to 4500 K) at 83 to 98 K/ps, with its pressure corrected to DFT's, to 45% of their starting temperature, and then to 300 K in a few ps. VASP, in r²SCAN+rVV10 without spin, then relaxed each glass's atoms and volume at 0 K. Springs kept the hot anions from pairing. So fast a quench leaves more disorder than a real glass has, and the composition may really crystallise or unmix.", "cell": "Number 4 of 6. One cell's values scatter about the glass's.", "atoms_in_the_cell": {"Mg": 7, "O": 64, "P": 2, "Si": 26}, "structure": {"method": "A learned potential's quench, last relaxed in r²SCAN+rVV10 by our DFT code.", "cubic_cell_side_angstrom": 10.956, "positions_angstrom": {"Mg": [[2.6, 8.51, 8.99], [4.26, 6.27, 9.52], [3.9, 4.92, 2.07], [7.85, 9.23, 5.56], [9.04, 10.69, 2.59], [10.62, 8.18, 3.97], [0.72, 5.62, 9.93]], "O": [[5.25, 3.05, 6.29], [3.04, 6.75, 8.05], [8.63, 6.71, 0.92], [7.18, 0.91, 6.33], [5.87, 9.08, 4.99], [3.3, 4.01, 4.99], [7.97, 0.23, 8.72], [3.62, 6.22, 0.55], [3.04, 3.37, 1.22], [3.73, 8.11, 5.99], [2.13, 4.4, 9.42], [1.6, 0.88, 8.85], [8.43, 10.57, 0.28], [7.07, 4.53, 7.53], [10.81, 2.23, 7.45], [2.85, 2.89, 7.28], [1.04, 5.95, 1.16], [10.82, 10.54, 7.42], [1.78, 6.11, 5.82], [10.51, 6.39, 3.43], [3.71, 2.15, 9.58], [9.51, 4.37, 6.61], [4.07, 7.95, 3.57], [2.11, 1.69, 2.82], [2.49, 0.95, 0.51], [9.13, 3.66, 1.19], [8.44, 10.75, 4.43], [3.36, 10.39, 3.2], [9.25, 8.76, 2.61], [4.69, 8.24, 9.35], [6.95, 8.66, 1.38], [1.63, 7.46, 10.25], [3.43, 1.38, 5.12], [9.83, 5.42, 9.85], [7.13, 2.03, 3.94], [6.57, 2.84, 1.44], [5.56, 5.02, 2.98], [9.39, 2.14, 5.28], [4.73, 1.65, 2.86], [7.34, 4.75, 10.65], [9.84, 1.4, 2.39], [1.38, 8.44, 7.16], [2.41, 8.35, 1.66], [8.05, 2.13, 10.43], [1.49, 8.73, 4.11], [5.46, 10.64, 8.07], [6.8, 0.24, 2.06], [2.0, 5.29, 3.38], [0.68, 2.53, 0.86], [6.27, 2.15, 8.44], [7.42, 6.96, 3.31], [0.73, 3.7, 5.39], [9.95, 8.74, 5.69], [3.43, 10.33, 9.62], [10.24, 0.85, 9.72], [4.67, 4.32, 8.61], [5.82, 10.38, 10.66], [8.33, 6.65, 6.78], [7.78, 7.05, 9.38], [7.47, 4.93, 4.95], [9.94, 8.15, 8.25], [0.02, 3.92, 2.8], [5.5, 6.6, 5.09], [7.52, 8.95, 7.44]], "P": [[4.86, 8.0, 4.92], [2.11, 2.22, 1.35]], "Si": [[7.73, 3.37, 0.45], [3.43, 0.98, 3.55], [8.1, 5.12, 6.43], [8.68, 0.73, 10.05], [5.86, 3.52, 7.73], [1.87, 4.76, 4.94], [6.92, 10.15, 0.82], [2.82, 0.86, 9.86], [5.01, 9.79, 9.38], [8.35, 7.74, 8.01], [6.49, 5.79, 3.97], [10.72, 8.95, 7.07], [3.71, 2.77, 5.92], [0.51, 5.45, 2.65], [2.24, 7.05, 0.71], [8.07, 1.23, 5.0], [8.47, 5.98, 10.42], [3.21, 3.48, 8.77], [10.3, 2.8, 1.88], [2.73, 8.88, 3.17], [10.36, 3.1, 6.15], [6.71, 0.7, 7.85], [8.13, 7.72, 2.06], [6.31, 1.73, 2.59], [0.09, 0.9, 8.31], [2.47, 7.27, 6.67]]}}, "density": {"method": "The volume that VASP's r²SCAN+rVV10 gave after the learned potential's quench.", "known_error": "It was 4% from the measured density (root mean square) in 45 oxide glasses and dense films.", "g_per_cm3": 2.51}, "thermal_conductivity": {"method": "Calculated by the harmonic theory of Allen and Feldman, in r²SCAN+rVV10 without spin, by our plane-wave PAW DFT code. That relaxed the cell's atoms again at its volume, to 0.003 eV/Å, and found its force constants by perturbation theory, at 500 eV and Γ. They were interpolated to 4×4×4 wavevectors, with the long-ranged forces of the Born charges. A mode's diffusivity sums its couplings to the others by the heat flux, and we gave that sum's delta function a Gaussian's standard deviation of 1.5 meV, which is four spacings of the lower half of the modes. The modes have Bose–Einstein statistics, and the structure is frozen at every temperature. Anharmonicity, the long free paths of sound waves, any electrons' heat and a film's interfaces are left out.", "known_error": "It usually reads low, and it failed its check on films. For about 55 bulk oxide glasses at room temperature, it gave a median 0.8 of the measured value, and 0.65 to 1.1 for eight in ten. About a quarter of those were measured as diffusivities, which we multiplied by our own heat capacities. For 19 oxide and nitride films the median was 0.8 too, but that range was 0.5 to 1.6, and it predicted the changes between one laboratory's films no better than assuming none. In–Zn and In–Ga–Zn oxides read 0.45 to 0.75, and no oxide of Hf or Zr could be checked. Other temperatures are nearly unchecked, and the cold values can be much lower still, as Si₃N₄'s was at 100 K.", "at_300_k_w_per_m_k": 1.04, "along_x_y_and_z_at_300_k_w_per_m_k": [0.974, 1.08, 1.06], "by_temperature_w_per_m_k": {"100 K": 0.525, "150 K": 0.728, "200 K": 0.867, "250 K": 0.966, "300 K": 1.04, "400 K": 1.14, "500 K": 1.2, "600 K": 1.24}, "notes_on_the_results": {"cautions": ["It had an imaginary mode of 8.8 cm⁻¹ at Γ, and was pushed along that and relaxed again."]}}, "dielectric_response": {"method": "Perturbation theory in r²SCAN+rVV10 by our DFT code, on a shifted 2×2×2 mesh, with the ions' part from the harmonic modes at Γ. One soft mode can dominate that part in a cell.", "known_error": "These weren't themselves checked against measurements. In 356 oxide cells both constants were a median 2% above those of a method in VASP, whose static constant erred by about 25% against measured oxides. That one was 1.6 to 1.8 times too high for five of nine films with much La or Zr, and only 0.4 to 0.6 of the four highest measured constants, those of Nb₂O₅, SrTa₂O₆, LaLuO₃ and a bismuth borate.", "electronic_dielectric_constant": 2.35, "static_dielectric_constant": 5.43, "mean_born_charges_e": {"Mg": 2.05, "O": -1.64, "P": 3.42, "Si": 3.23}}, "run_times": ["r²SCAN+rVV10 relaxation, perturbation theory with a field and Allen–Feldman sums in our DFT code (99 atoms): 767 s on 16 vCPUs (AMD EPYC)."]}